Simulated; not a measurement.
{"material": "amorphous In₅₄Ge₂₅Sn₁₅Zn₆ oxide", "family": "amorphous oxide semiconductors", "design": {"base": "In", "second": "Zn", "second_percent": 6, "third": "Sn", "third_percent": 15, "fourth": "Ge", "fourth_percent": 25}, "nominal_atomic_percent": {"Ge": 9.36, "In": 20.22, "O": 62.55, "Sn": 5.62, "Zn": 2.25}, "method": "One cell of this glass, which learned potentials quenched from the melt and DFT then relaxed. One cell's values scatter about the glass's. Springs kept the hot anions from pairing. So fast a quench leaves more disorder than a real glass has, and the composition may really crystallise or unmix. VASP then calculated the cells in r²SCAN+rVV10 at one k-point, without spin. A cell counts as relaxed if no force is over 0.15 eV/Å. A learned potential proposes how the ions follow a strain or a field, and directions in which it slides are pinned. That can leave one cell's modulus a fifth too high. The moduli are Voigt's averages, an upper bound. Neighbours are counted within 1.32 times the cation's usual distance to its three nearest anions, and their means are over the cations. The mean bond length averages each kind of bond's median. The formation energy is from the elements' crystals and molecules, whose runs had their own cutoff and k-meshes, with no correction. The electrons' responses are plain r²SCAN's. ε∞ is from our DFT code, by perturbation theory on a 3×3×3 mesh, with the cells as VASP had relaxed them. The ions' part of κ is VASP's, with Born charges from a finite field at one k-point. The spectrum is VASP's, of independent electrons on a 3×3×3 mesh, with the empty bands raised by HSE06's shift. Tauc's line is fitted where α is 30,000 to 200,000 per cm, and no gap is given where it ends well below the cells' lowest transitions. The index is at 633 nm, from our DFT code's ε∞, with that spectrum's dispersion.", "check_against_measurements": {"summary": "Against measurements on dense films and bulk glasses of oxides and oxynitrides, this method's mean error, and its root-mean-square error in a change, were: density 1% low and 5% (45 cases); Young's modulus 18% low and 21% (29 cases); index 1% high and 3% (34 cases); dielectric constant κ 3% low and 37% (76 cases); Tauc gap 13% low and 23% (31 cases, and 1 with no value). Over amorphous materials of all sorts, they were 1% high and 2% for 50 bond lengths, and 1% high and 13% for 53 coordination numbers. No formation energy or thermal conductivity was compared. Those cases had ε∞ from VASP's finite field at one k-point, so the index and κ with our DFT code's ε∞ haven't been compared with measurements.", "properties": {"density": {"bar": "met", "least_change_taken_as_resolved": "12%"}, "Young's modulus": {"bar": "missed, with an error in a change of 21% (23% among films), against a bar of 11% and 64% for predicting no change", "least_change_taken_as_resolved": "26%"}, "refractive index": {"bar": "missed, with an error in a change of 4.1% among films, against a bar of 3.5% and 19% for predicting no change", "least_change_taken_as_resolved": "7%"}, "dielectric constant κ": {"bar": "missed, with an error in a change of 37% (45% among films), against a bar of 15% and 90% for predicting no change", "least_change_taken_as_resolved": "57%"}, "mean bond length": {"bar": "missed, with an error in a change of 2.7% among films, against a bar of 2% and 22% for predicting no change", "least_change_taken_as_resolved": "4%"}, "mean coordination number": {"bar": "missed, with an error in a change of 13% (15% among films), against a bar of 10% and 69% for predicting no change", "least_change_taken_as_resolved": "17%"}}}, "atoms_in_the_cell": {"Ge": 9, "In": 20, "O": 62, "Sn": 6, "Zn": 2}, "density_g_per_cm3": 6.188, "youngs_modulus_gpa": 104.111, "mean_coordination": 5.486, "mean_bond_length_angstrom": 2.067, "formation_energy_ev_per_atom": -1.775, "static_dielectric_constant": 15.336, "refractive_index": 2.062, "bulk_modulus_gpa": 103.54, "shear_modulus_gpa": 39.069, "electronic_dielectric_constant": 4.061, "hse06_gap_between_levels_at_gamma_ev": 2.533, "failures": [], "structure_from_the_learned_potential": {"cubic_cell_side_angstrom": 10.886, "positions_angstrom": {"Ge": [[2.408, 4.669, 10.177], [10.415, 6.982, 2.046], [9.015, 1.051, 1.676], [7.478, 3.459, 6.225], [8.008, 0.437, 5.84], [7.021, 9.377, 8.066], [0.902, 2.174, 3.338], [4.602, 3.17, 4.216], [10.79, 7.878, 6.987]], "In": [[3.587, 8.579, 7.042], [10.262, 3.759, 0.665], [7.917, 4.777, 3.069], [2.844, 4.977, 6.892], [0.794, 10.191, 1.458], [10.565, 10.32, 4.487], [2.088, 7.551, 4.219], [0.27, 2.068, 6.524], [7.766, 8.652, 2.069], [5.298, 6.946, 4.073], [0.994, 1.387, 9.59], [9.391, 9.171, 10.204], [4.221, 10.642, 9.598], [8.552, 7.263, 5.016], [5.456, 3.318, 9.091], [5.974, 0.451, 3.22], [3.388, 2.046, 1.325], [10.834, 4.955, 5.409], [3.011, 10.596, 4.295], [2.507, 4.911, 2.774]], "O": [[10.216, 0.95, 3.006], [5.976, 9.189, 2.876], [4.984, 2.394, 0.052], [3.122, 4.307, 0.852], [7.235, 0.84, 1.459], [8.08, 10.387, 9.088], [2.77, 0.937, 10.499], [0.405, 10.223, 10.249], [9.334, 4.843, 9.906], [9.596, 8.178, 3.101], [7.818, 0.254, 4.126], [9.742, 0.55, 6.063], [7.32, 9.822, 6.395], [10.812, 7.975, 0.588], [4.755, 1.372, 4.858], [4.902, 1.397, 8.319], [1.544, 7.9, 6.379], [8.564, 2.964, 1.973], [3.888, 8.39, 4.92], [0.671, 3.672, 2.302], [9.381, 5.685, 1.437], [9.256, 10.13, 1.307], [0.093, 3.021, 4.705], [5.414, 2.49, 2.656], [1.1, 6.54, 2.62], [5.31, 9.605, 0.109], [9.873, 8.798, 5.752], [1.312, 9.405, 3.486], [9.877, 6.429, 6.677], [0.876, 4.28, 7.188], [2.42, 8.989, 0.806], [7.531, 7.707, 8.279], [6.646, 6.808, 5.78], [10.724, 8.205, 8.707], [2.908, 2.86, 3.389], [0.986, 3.591, 10.121], [1.57, 1.17, 1.967], [3.897, 3.381, 5.992], [3.496, 4.211, 8.846], [7.263, 1.762, 6.707], [4.231, 6.546, 7.234], [1.34, 0.917, 4.711], [1.927, 6.313, 9.841], [6.202, 5.566, 9.533], [1.945, 1.633, 7.651], [6.806, 4.801, 1.23], [5.298, 9.399, 8.162], [4.507, 4.921, 3.777], [3.281, 10.529, 6.315], [10.218, 2.057, 8.453], [7.964, 7.795, 0.173], [9.119, 3.868, 6.571], [2.0, 5.546, 4.911], [2.782, 9.161, 8.863], [6.838, 3.682, 4.605], [7.354, 2.784, 9.93], [9.857, 1.649, 0.196], [6.326, 4.262, 7.306], [7.216, 6.839, 3.226], [9.492, 5.648, 4.065], [3.812, 7.259, 2.559], [3.976, 10.823, 2.49]], "Sn": [[3.738, 1.504, 6.759], [6.683, 2.771, 0.976], [4.277, 8.962, 1.61], [1.494, 8.256, 10.04], [6.186, 6.296, 7.66], [7.817, 5.837, 10.701]], "Zn": [[10.157, 4.164, 8.345], [8.591, 1.481, 9.319]]}}, "structure_relaxed_by_dft": {"cubic_cell_side_angstrom": 10.869, "positions_angstrom": {"Ge": [[2.41, 4.656, 10.148], [10.385, 6.982, 2.07], [9.002, 1.059, 1.676], [7.461, 3.449, 6.215], [7.996, 0.426, 5.822], [7.017, 9.354, 8.049], [0.901, 2.178, 3.335], [4.603, 3.169, 4.215], [10.773, 7.852, 6.987]], "In": [[3.577, 8.563, 7.033], [10.242, 3.767, 0.659], [7.905, 4.78, 3.067], [2.834, 4.969, 6.87], [0.8, 10.178, 1.452], [10.538, 10.291, 4.46], [2.087, 7.538, 4.218], [0.274, 2.06, 6.512], [7.751, 8.665, 2.075], [5.29, 6.929, 4.074], [0.985, 1.383, 9.577], [9.375, 9.16, 10.192], [4.218, 10.614, 9.59], [8.528, 7.267, 5.029], [5.449, 3.303, 9.076], [5.957, 0.451, 3.206], [3.378, 2.041, 1.316], [10.813, 4.95, 5.392], [3.009, 10.58, 4.288], [2.513, 4.914, 2.759]], "O": [[10.199, 0.964, 3.013], [5.953, 9.179, 2.882], [4.978, 2.368, 0.047], [3.137, 4.306, 0.843], [7.219, 0.838, 1.447], [8.071, 10.378, 9.062], [2.766, 0.929, 10.479], [0.405, 10.21, 10.226], [9.316, 4.863, 9.88], [9.582, 8.204, 3.123], [7.812, 0.239, 4.101], [9.729, 0.545, 6.044], [7.314, 9.779, 6.366], [10.79, 7.964, 0.601], [4.755, 1.358, 4.849], [4.911, 1.379, 8.308], [1.547, 7.865, 6.373], [8.55, 2.963, 1.983], [3.89, 8.375, 4.912], [0.677, 3.675, 2.286], [9.355, 5.688, 1.437], [9.243, 10.12, 1.31], [0.072, 3.022, 4.694], [5.414, 2.492, 2.654], [1.095, 6.533, 2.623], [5.309, 9.533, 0.094], [9.863, 8.787, 5.762], [1.32, 9.386, 3.482], [9.853, 6.404, 6.679], [0.876, 4.274, 7.175], [2.42, 8.964, 0.806], [7.537, 7.682, 8.264], [6.633, 6.772, 5.78], [10.701, 8.18, 8.706], [2.908, 2.86, 3.384], [0.987, 3.581, 10.108], [1.567, 1.168, 1.961], [3.906, 3.375, 5.986], [3.498, 4.197, 8.819], [7.237, 1.746, 6.692], [4.215, 6.535, 7.23], [1.342, 0.918, 4.709], [1.926, 6.302, 9.807], [6.165, 5.571, 9.536], [1.95, 1.634, 7.646], [6.784, 4.804, 1.228], [5.291, 9.367, 8.147], [4.506, 4.922, 3.776], [3.275, 10.504, 6.312], [10.203, 2.053, 8.427], [7.943, 7.798, 0.182], [9.1, 3.865, 6.553], [1.998, 5.528, 4.897], [2.772, 9.141, 8.854], [6.817, 3.674, 4.593], [7.351, 2.797, 9.917], [9.848, 1.654, 0.192], [6.321, 4.256, 7.308], [7.206, 6.844, 3.221], [9.486, 5.675, 4.045], [3.806, 7.228, 2.55], [3.963, 10.808, 2.467]], "Sn": [[3.737, 1.496, 6.753], [6.668, 2.775, 0.978], [4.27, 8.935, 1.607], [1.484, 8.24, 10.028], [6.161, 6.288, 7.661], [7.792, 5.846, 10.681]], "Zn": [[10.138, 4.174, 8.324], [8.58, 1.486, 9.292]]}}, "run_times": ["r²SCAN response to a field in our DFT code, 4 runs (98 to 99 atoms): 27 to 31 s each on one H100."]}